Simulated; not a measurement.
{"film": "amorphous Ga–Zn oxide (Ga:Zn = 2:1)", "defect": "an oxygen vacancy", "method": "Plane-wave PAW DFT in VASP 6.6.1, with the potentials In_d, Ga_d_GW, Zn, O and H, at 450 eV, in a periodic amorphous cell of about 72 metal atoms, made self-consistent at the one k-point (¼, ¼, ¼). Each run begins with a rough one in PBEsol, which in a charged cell gives a BRMIX warning, as it starts from neutral atoms. Every run is a single point at a structure that r²SCAN relaxed in our DFT code, in a cell that a learned potential had quenched. A defect's structure is a minimum from a search about one site. It needn't be the lowest there, nor its charge the stable one. The cell has one defect for about 100 O, and a uniform background cancels any charge. Its O are matched to the perfect film's by the least movement, which also names any vacant site, and a distance from the defect is from the nearest of that site and its H. r²SCAN and LAK are meta-GGAs, and HSE06 is a screened hybrid. A shift is a core electron's binding energy, as XPS sees it, less its element's mean in the perfect cell. An initial-state shift has no hole, and is that of the depth of r²SCAN's 1s level, for the metals too. A shift with the hole comes from the cost in total energy of taking an electron from one atom's O 1s, In 3d, Ga 2p or Zn 2p shell and out of the cell, while the valence electrons relax, without spin, and the atoms and the other core electrons are held. That cost less the 1s level's depth is set against its mean over eight O, or two atoms of that metal, drawn at random from the perfect cell, and the difference is added to the initial-state shift. A defect's cell is aligned with the perfect one on the levels of the half of the atoms that lie furthest from the defect. The atoms described are any hydroxyl's O, the nearest metal to any H on metal and, where electrons are trapped, the nearby metal or pair of metals whose spheres gain most s electrons in r²SCAN. Beside an H, those must also match the metals that hold the electrons in our DFT code. If that leaves no O or no metal, the most changed one is added, which is that within 4 Å whose 1s level the defect moves most, up or down. In, Ga and Zn count as bonded to O within 2.65, 2.35 and 2.5 Å, and to H within 2.45, 2.2 and 2.25, and H to O within 1.3. Sites with no such form, which can be most of them, give no value. Two sites that lead to one form count once, and a quantity is over those that have it in all its methods.", "film's_making": "The film is modelled by 8 cubic, periodic and stoichiometric cells of 168 atoms, with no surface and no hydrogen of their own. A learned potential cooled each from a melt, at 10 K/ps from 1,900 to 700 K, at no pressure. r²SCAN relaxed the cells to zero pressure, though a cube keeps a shear stress of about 1 GPa, and aged them: it put a vacancy (neutral, and +2) or a proton at each O, or a hydride beside each metal atom, relaxed, undid that and relaxed again, and kept any form that was over 0.04 eV lower with no O–O or metal–metal bond. A wider search can still find lower ones. A sputtered or ALD film isn't made so, and its structure may differ.", "known_errors": "An initial-state shift can have the wrong sign beside a defect: in our first 450 or so defects, r²SCAN's hole added 0.4 to 1.0 eV at a hydroxyl, and took 0.3 to 1.0 eV from a metal with trapped electrons, 0.2 ± 0.1 from a hydride's metal and 0.1 ± 0.2 from an O beside a vacancy. Beside a charged defect that was alone, with no free carriers, the shifts would be roughly 0.2 eV higher for each positive charge and lower for each negative one, which can be 100% of them, and that isn't added. The few drawn atoms leave the zero of the shifts with a hole unsure by about 0.04 eV, or 8% of a shift of 0.5 eV. In five defects' cells, a cutoff of 600 eV or four k-points moved r²SCAN's shifts by at most 0.01 eV, or 2% of their mean size. Between gases, such shifts were within about 5% of those of PySCF with all electrons, though each metal had only two or three gases. No larger cell was tried, and no second code has repeated a film.", "lab_check": "Against hydroxyls' measured O 1s shifts in eight crystalline hydroxides and oxyhydroxides, r²SCAN's were 14% (0.16 eV) off on average, mostly too small, which passes our bar of 25%. LAK's and HSE06's were 12% off. In amorphous InGaZnO₄, ZnGa₂O₄ and ZnAl₂O₄, seven separations of O 1s from a metal's line, less the same in that metal's own oxide, were 92% (0.23 eV) off in r²SCAN, which misses that bar, though the sources themselves scatter by 0.1 to 0.3 eV. The shifts of metal–metal bonds in GaSe and InSe had the right sign and were 33% too small, but are too few for a test. No shift at a vacancy or a hydride was checked.", "summary_of": "XPS shifts", "density_g/cm³": 5.08, "cells": 8, "the Ga 2p shift of a metal with a share of the trapped electrons at charge 0, with the hole, in eV": {"values": 52, "how_many_of_those_are_of_a_form_that": {"leaves a lasting rearrangement of the film": 14}, "mean": {"r²SCAN": -0.43, "LAK": -0.42, "HSE06": -0.46}, "standard_deviation": {"r²SCAN": 0.29, "LAK": 0.3, "HSE06": 0.31}, "least": {"r²SCAN": -1.35, "LAK": -1.38, "HSE06": -1.46}, "most": {"r²SCAN": 0.09, "LAK": 0.14, "HSE06": 0.08}, "mean_by_the_atom's_neighbours,_or_for_a_hydroxyl's_H_by_its_O's": {"3 O (46 values)": {"r²SCAN": -0.4, "LAK": -0.4, "HSE06": -0.44}, "4 O (6 values)": {"r²SCAN": -0.6, "LAK": -0.59, "HSE06": -0.65}}}, "the Ga 2p shift of the most changed metal within 4 Å at charge +2, with the hole, in eV": {"values": 22, "how_many_of_those_are_of_a_form_that": {"leaves a lasting rearrangement of the film": 10, "lies over another that a wider search found at its site": 2}, "mean": {"r²SCAN": 0.56, "LAK": 0.58, "HSE06": 0.61}, "standard_deviation": {"r²SCAN": 0.32, "LAK": 0.32, "HSE06": 0.35}, "least": {"r²SCAN": -0.18, "LAK": -0.13, "HSE06": -0.18}, "most": {"r²SCAN": 1.08, "LAK": 1.11, "HSE06": 1.23}}, "the O 1s shift of the most changed O within 4 Å at charge +2, with the hole, in eV": {"values": 34, "how_many_of_those_are_of_a_form_that": {"leaves a lasting rearrangement of the film": 15, "lies over another that a wider search found at its site": 3}, "mean": {"r²SCAN": 0.41, "LAK": 0.42, "HSE06": 0.43}, "standard_deviation": {"r²SCAN": 0.49, "LAK": 0.5, "HSE06": 0.52}, "least": {"r²SCAN": -0.62, "LAK": -0.62, "HSE06": -0.64}, "most": {"r²SCAN": 1.26, "LAK": 1.3, "HSE06": 1.32}, "mean_by_the_atom's_neighbours,_or_for_a_hydroxyl's_H_by_its_O's": {"Ga2Zn (14 values)": {"r²SCAN": 0.32, "LAK": 0.32, "HSE06": 0.33}, "Ga2Zn2 (3 values)": {"r²SCAN": 0.41, "LAK": 0.41, "HSE06": 0.43}, "Ga3 (9 values)": {"r²SCAN": 0.76, "LAK": 0.79, "HSE06": 0.81}, "Ga3Zn (3 values)": {"r²SCAN": 0.51, "LAK": 0.51, "HSE06": 0.54}, "GaZn3 (3 values)": {"r²SCAN": 0.33, "LAK": 0.32, "HSE06": 0.34}}}, "the O 1s shift of the most changed O within 4 Å at charge 0, with the hole, in eV": {"values": 32, "how_many_of_those_are_of_a_form_that": {"leaves a lasting rearrangement of the film": 8}, "mean": {"r²SCAN": -0.15, "LAK": -0.15, "HSE06": -0.16}, "standard_deviation": {"r²SCAN": 0.53, "LAK": 0.54, "HSE06": 0.55}, "least": {"r²SCAN": -1.33, "LAK": -1.37, "HSE06": -1.42}, "most": {"r²SCAN": 0.84, "LAK": 0.86, "HSE06": 0.9}, "mean_by_the_atom's_neighbours,_or_for_a_hydroxyl's_H_by_its_O's": {"Ga2Zn (11 values)": {"r²SCAN": -0.29, "LAK": -0.29, "HSE06": -0.3}, "Ga3 (13 values)": {"r²SCAN": 0.05, "LAK": 0.05, "HSE06": 0.05}, "GaZn3 (3 values)": {"r²SCAN": 0.08, "LAK": 0.07, "HSE06": 0.08}}}, "the Zn 2p shift of a metal with a share of the trapped electrons at charge 0, with the hole, in eV": {"values": 9, "how_many_of_those_are_of_a_form_that": {"leaves a lasting rearrangement of the film": 2}, "mean": {"r²SCAN": 0.32, "LAK": 0.31, "HSE06": 0.28}, "standard_deviation": {"r²SCAN": 0.26, "LAK": 0.29, "HSE06": 0.27}, "least": {"r²SCAN": 0.03, "LAK": -0.04, "HSE06": -0.05}, "most": {"r²SCAN": 0.76, "LAK": 0.8, "HSE06": 0.74}}, "the Zn 2p shift of the most changed metal within 4 Å at charge +2, with the hole, in eV": {"values": 12, "how_many_of_those_are_of_a_form_that": {"leaves a lasting rearrangement of the film": 5, "lies over another that a wider search found at its site": 1}, "mean": {"r²SCAN": 0.48, "LAK": 0.47, "HSE06": 0.51}, "standard_deviation": {"r²SCAN": 0.41, "LAK": 0.41, "HSE06": 0.44}, "least": {"r²SCAN": -0.42, "LAK": -0.42, "HSE06": -0.46}, "most": {"r²SCAN": 1.08, "LAK": 1.08, "HSE06": 1.14}, "mean_by_the_atom's_neighbours,_or_for_a_hydroxyl's_H_by_its_O's": {"3 O (7 values)": {"r²SCAN": 0.65, "LAK": 0.64, "HSE06": 0.7}, "4 O (4 values)": {"r²SCAN": 0.41, "LAK": 0.41, "HSE06": 0.43}}}, "the change from the perfect film in the mean initial-state shift of the O within 4 Å of the defect at charge +2, in eV": {"values": 34, "how_many_of_those_are_of_a_form_that": {"leaves a lasting rearrangement of the film": 15, "lies over another that a wider search found at its site": 3}, "mean": {"r²SCAN": 0.18}, "standard_deviation": {"r²SCAN": 0.14}, "least": {"r²SCAN": -0.19}, "most": {"r²SCAN": 0.44}}, "the change from the perfect film in the mean initial-state shift of the O within 4 Å of the defect at charge 0, in eV": {"values": 32, "how_many_of_those_are_of_a_form_that": {"leaves a lasting rearrangement of the film": 8}, "mean": {"r²SCAN": -0.03}, "standard_deviation": {"r²SCAN": 0.11}, "least": {"r²SCAN": -0.34}, "most": {"r²SCAN": 0.16}}, "the change from the perfect film in the number of the cell's O with an initial-state shift of over +0.8 eV at charge +2": {"values": 34, "how_many_of_those_are_of_a_form_that": {"leaves a lasting rearrangement of the film": 15, "lies over another that a wider search found at its site": 3}, "mean": {"r²SCAN": 1.24}, "standard_deviation": {"r²SCAN": 2.32}, "least": {"r²SCAN": -4.0}, "most": {"r²SCAN": 6.0}}, "the change from the perfect film in the number of the cell's O with an initial-state shift of over +0.8 eV at charge 0": {"values": 32, "how_many_of_those_are_of_a_form_that": {"leaves a lasting rearrangement of the film": 8}, "mean": {"r²SCAN": -0.03}, "standard_deviation": {"r²SCAN": 1.38}, "least": {"r²SCAN": -3.0}, "most": {"r²SCAN": 4.0}}}